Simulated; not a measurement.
{"material": "amorphous SiO₂/largely crystalline HfO₂ with an oxide layer of 75% Ga and 25% Eu", "family": "dipole layers between amorphous silica and largely crystalline hafnia", "design": {"dopant": "Eu", "codopant": "Ga", "share": 75}, "added_cations_1e14_per_cm2": {"Eu": 1.81, "Ga": 5.44}, "method": "Learned potentials made this structure. NEP89 quenched the two films, and PET-MAD relaxed them, and then, with every mass set to 25 u, melted the middle of the stack at 5000 K, held it at 3200 K for 4.5 ps, cooled it to 1400 K in 9 ps and then to 100 K, and relaxed it. r²SCAN in VASP at 420 eV (PAW, Γ point, dipole correction) then relaxed it for up to 12 steps, towards 0.12 eV/Å. Atoms tagged 0 stayed where the potentials put them, and those tagged 2 moved as one body. A threshold shift is the vacuum step of a blank, which is the same stack with a layer of HfO₂, less this stack's. The learned potential is poor for open 4f shells, so it melted Y in place of Eu, and only the DFT relaxation tells the two apart. There Eu is trivalent, with its 4f electrons held in the core, so their levels are left out of the gap. Our DFT code has no PAW file of Eu, Gd or Yb with 4f in the core, so VASP calculated these cells. The undoped ones are our DFT code's.", "check_against_measurements": "This method missed its check: for six elements, differences between mean shifts were 0.32 V off, where 0.25 was allowed and predicting no change gives 0.44. That supports a large change's direction, and not its size. The other quantities are unchecked. No measured shift was compared for Eu. No measured shift was compared for Ga.", "limits": "There is no silicon channel, gate metal or fixed charge, and the layer was put at the interface by hand. The potentials have no explicit long-range electrostatics. PET-MAD's energies favour large dipoles more than r²SCAN's do, so it probably exaggerates differences between layers. The slab's free faces can set its gap. The melt's height is fixed by an assumed volume for each oxide, which the added thickness mostly repeats.", "note": "This is one small glass. Its step scatters from glass to glass by 0.6 to 1.2 V, depending on the layer, so only the mean of many is a prediction. A state's shares are of its weight inside VASP's PAW spheres, and another division would give other shares.", "zero_of_the_shifts": "The blank only adds HfO₂ to HfO₂, which should shift nothing, yet its vacuum step lies 0.26 ± 0.05 V from that of the stack with no layer, for an unknown cause. So the zero of these shifts is unsure by about that much, and those from the blank were mostly more negative than the measured ones. This layer's mean shift is negative from the blank and positive from the stack with no layer, so the calculation doesn't show which way it moves a threshold.", "threshold_shift_of_all_cells_V": {"mean": -0.096, "standard_error": 0.076, "cells": 128, "mean_from_the_stack_with_no_layer": 0.169}, "r2SCAN": {"vacuum_step_hafnia_less_silica_eV": -2.413, "slab_gap_eV": 3.818, "highest_filled_state_shares": {"O": 0.96, "Si": 0.0, "Hf": 0.01, "Ga": 0.02, "Eu": 0.01}, "lowest_empty_state_shares": {"O": 0.15, "Si": 0.01, "Hf": 0.82, "Ga": 0.02, "Eu": 0.0}, "threshold_shift_V": 0.469, "largest_force_left_eV_per_angstrom": 0.089, "dopants": {"Eu": {"effective_coordination_number": 4.32, "oxygen_bond_angstrom": 2.278, "share_of_its_oxygens_on_Si": 0.88, "share_of_its_oxygens_on_Hf": 0.25}, "Ga": {"effective_coordination_number": 4.19, "oxygen_bond_angstrom": 1.9, "share_of_its_oxygens_on_Si": 0.57, "share_of_its_oxygens_on_Hf": 0.43}}, "Si_O_Si_bridges": 37, "oxygens_on_one_Si": 22, "O_O_bonds": 0}, "structure_from_the_learned_potentials": {"cell_angstrom": [10.5, 10.5, 29.0], "elements": "O O O O O Si Si O Si Si Si Si O O O O O O Si O O O Si O Si Si O Si Si O O O O O O Si O O O O Si O O O O Si Si Si O O O Si Si Si O O O O O O O Si O O O Si O O Si Si O O Hf Hf O Hf Hf O Hf O O O O O Hf O O O O Hf O O Hf Hf Hf Hf Hf O Hf O O Hf Hf O O O O O O O O Hf O O Hf O Hf O O O O O Hf O O Hf O O O O O Hf O O O O Hf O Hf O O O Hf O O O O Ga Ga O O Ga Ga O O O O Eu Eu O O O Ga Ga", "tags": "11100010101011010011110001001100010111001110101101010011110111000111000021212112221112111112212111112221211122222222222121111112212221112112122211111111111111111111", "positions_angstrom": [[7.542, 2.473, 11.676], [9.746, 7.137, 10.622], [10.342, 8.303, 8.393], [3.056, 2.138, 5.378], [9.836, 2.84, 7.671], [6.588, 8.017, 8.628], [8.443, 6.726, 13.38], [6.633, 6.939, 7.424], [2.912, 8.26, 9.458], [5.746, 5.693, 6.936], [1.547, 2.5, 13.849], [9.728, 3.36, 6.117], [9.344, 9.715, 10.545], [1.105, 2.555, 15.426], [7.892, 8.933, 8.473], [0.762, 8.981, 12.116], [4.562, 0.267, 6.546], [6.863, 2.815, 7.611], [6.221, 6.318, 11.31], [8.231, 6.743, 14.968], [5.107, 3.694, 12.416], [6.484, 7.366, 10.104], [1.737, 2.535, 6.212], [1.404, 1.349, 7.288], [3.181, 6.99, 6.791], [0.28, 7.054, 9.365], [0.522, 5.616, 8.62], [4.098, 9.515, 7.412], [9.495, 10.381, 14.973], [5.714, 8.902, 12.378], [2.936, 9.624, 8.564], [5.341, 8.984, 8.301], [10.031, 4.957, 6.242], [1.602, 7.603, 10.07], [1.696, 6.51, 6.39], [9.86, 8.497, 11.571], [3.72, 8.725, 10.757], [0.734, 5.488, 14.895], [3.284, 7.019, 8.426], [5.412, 4.876, 8.297], [4.162, 0.903, 15.496], [0.252, 1.725, 9.848], [6.618, 4.876, 10.743], [1.871, 3.975, 6.98], [0.34, 3.41, 13.1], [6.883, 3.196, 6.016], [0.513, 5.101, 13.358], [1.208, 3.219, 16.883], [3.531, 8.483, 6.289], [8.971, 0.6, 13.587], [0.426, 2.668, 5.256], [4.29, 8.248, 12.164], [5.512, 3.273, 8.411], [0.095, 1.511, 8.244], [9.562, 5.663, 12.906], [7.016, 6.427, 12.698], [1.738, 5.571, 12.385], [2.906, 3.281, 13.471], [6.562, 4.777, 5.887], [2.846, 0.115, 16.031], [8.156, 9.453, 15.307], [9.311, 9.472, 8.888], [9.449, 0.382, 8.146], [4.343, 6.039, 6.211], [8.344, 2.953, 5.409], [6.268, 3.363, 11.267], [5.503, 2.755, 9.938], [4.603, 6.55, 11.822], [0.892, 5.282, 7.082], [4.426, 1.811, 6.169], [4.299, 2.592, 7.592], [5.72, 2.302, 5.321], [7.469, 1.778, 23.314], [9.233, 5.561, 18.426], [2.216, 0.635, 23.733], [0.534, 8.079, 19.512], [3.968, 1.785, 23.313], [5.592, 6.872, 19.322], [9.022, 0.225, 18.153], [2.213, 5.889, 23.741], [0.465, 3.038, 21.735], [9.216, 8.328, 23.683], [2.711, 7.348, 16.344], [1.346, 1.949, 17.994], [4.136, 3.041, 19.598], [5.72, 0.635, 23.737], [0.241, 6.722, 17.753], [6.492, 3.268, 15.096], [5.776, 9.364, 20.111], [7.412, 2.943, 19.605], [9.517, 0.791, 16.341], [0.463, 5.564, 21.926], [3.964, 7.039, 23.311], [0.389, 2.963, 19.613], [9.216, 9.696, 22.204], [3.895, 8.002, 19.656], [7.499, 8.091, 19.616], [2.234, 3.781, 20.026], [4.244, 7.154, 15.235], [4.001, 2.508, 15.714], [9.214, 5.887, 23.744], [0.465, 1.781, 23.314], [5.717, 9.7, 22.208], [5.766, 4.245, 20.167], [5.716, 5.891, 23.74], [2.191, 9.538, 20.01], [7.315, 9.456, 17.995], [7.237, 1.655, 17.967], [7.468, 0.313, 21.916], [5.715, 3.077, 23.688], [9.217, 3.073, 23.696], [2.215, 9.702, 22.205], [2.212, 8.33, 23.677], [0.465, 8.29, 21.724], [7.466, 7.036, 23.313], [0.465, 0.317, 21.918], [9.215, 4.446, 22.221], [7.475, 3.036, 21.735], [5.712, 8.331, 23.683], [0.36, 9.52, 14.891], [3.966, 8.291, 21.725], [0.396, 9.66, 18.133], [7.219, 7.89, 16.192], [2.228, 6.996, 19.561], [7.866, 6.969, 17.895], [5.58, 0.239, 18.576], [9.298, 6.909, 19.931], [7.47, 8.285, 21.727], [3.965, 5.563, 21.928], [3.716, 1.268, 18.721], [3.969, 0.317, 21.921], [5.716, 4.451, 22.218], [2.218, 3.076, 23.688], [5.784, 1.712, 19.982], [9.298, 4.218, 20.073], [5.008, 3.739, 17.858], [0.464, 7.038, 23.31], [5.613, 6.467, 16.577], [2.304, 10.486, 17.962], [9.214, 0.63, 23.734], [9.066, 9.453, 19.971], [7.468, 5.563, 21.927], [2.213, 4.449, 22.217], [3.968, 3.038, 21.731], [5.666, 8.594, 15.136], [4.039, 9.297, 18.129], [8.816, 8.22, 12.788], [1.603, 9.644, 13.57], [1.455, 6.065, 16.49], [4.221, 5.38, 14.301], [10.375, 3.86, 17.735], [4.833, 3.502, 14.334], [3.436, 4.966, 12.65], [2.219, 4.451, 17.007], [3.25, 8.394, 13.454], [5.449, 0.685, 16.544], [7.501, 4.44, 18.184], [6.626, 10.199, 13.754], [9.648, 1.723, 11.727], [1.429, 1.02, 13.212], [9.292, 1.683, 19.524], [4.708, 0.624, 14.025], [6.012, 2.598, 16.671], [5.875, 5.427, 18.123]]}, "structure_after_r2SCAN": {"cell_angstrom": [10.5, 10.5, 29.0], "elements": "O O O O O Si Si O Si Si Si Si O O O O O O Si O O O Si O Si Si O Si Si O O O O O O Si O O O O Si O O O O Si Si Si O O O Si Si Si O O O O O O O Si O O O Si O O Si Si O O Hf Hf O Hf Hf O Hf O O O O O Hf O O O O Hf O O Hf Hf Hf Hf Hf O Hf O O Hf Hf O O O O O O O O Hf O O Hf O Hf O O O O O Hf O O Hf O O O O O Hf O O O O Hf O Hf O O O Hf O O O O Ga Ga O O Ga Ga O O O O Eu Eu O O O Ga Ga", "tags": "11100010101011010011110001001100010111001110101101010011110111000111000021212112221112111112212111112221211122222222222121111112212221112112122211111111111111111111", "positions_angstrom": [[7.746, 2.342, 11.57], [9.795, 7.116, 10.615], [10.335, 8.292, 8.368], [3.056, 2.138, 5.378], [9.836, 2.84, 7.671], [6.588, 8.017, 8.628], [8.777, 6.538, 13.294], [6.633, 6.939, 7.424], [2.947, 8.252, 9.458], [5.746, 5.693, 6.936], [1.942, 2.31, 13.816], [9.728, 3.36, 6.117], [9.405, 9.681, 10.55], [1.509, 2.3, 15.391], [7.892, 8.933, 8.473], [0.904, 8.999, 12.057], [4.562, 0.267, 6.546], [6.863, 2.815, 7.611], [6.484, 6.187, 11.236], [8.566, 6.47, 14.883], [5.434, 3.608, 12.423], [6.601, 7.282, 10.06], [1.737, 2.535, 6.212], [1.404, 1.349, 7.288], [3.181, 6.99, 6.791], [0.3, 7.056, 9.338], [0.522, 5.616, 8.62], [4.098, 9.515, 7.412], [9.946, 10.132, 14.968], [5.966, 8.698, 12.277], [2.936, 9.624, 8.564], [5.341, 8.984, 8.301], [10.031, 4.957, 6.242], [1.609, 7.636, 10.047], [1.696, 6.51, 6.39], [10.005, 8.476, 11.55], [3.848, 8.555, 10.741], [1.11, 5.287, 14.885], [3.284, 7.019, 8.426], [5.412, 4.876, 8.297], [4.648, 0.671, 15.465], [0.361, 1.695, 9.822], [6.86, 4.754, 10.627], [1.871, 3.975, 6.98], [0.726, 3.247, 13.095], [6.883, 3.196, 6.016], [0.903, 4.938, 13.333], [1.774, 2.922, 16.837], [3.531, 8.483, 6.289], [9.366, 0.407, 13.638], [0.426, 2.668, 5.256], [4.53, 8.07, 12.099], [5.512, 3.273, 8.411], [0.095, 1.511, 8.244], [9.974, 5.548, 12.843], [7.371, 6.236, 12.575], [2.13, 5.409, 12.376], [3.283, 3.142, 13.511], [6.562, 4.777, 5.887], [3.396, -0.196, 16.032], [8.644, 9.178, 15.34], [9.314, 9.466, 8.878], [9.449, 0.382, 8.146], [4.343, 6.039, 6.211], [8.344, 2.953, 5.409], [6.479, 3.256, 11.187], [5.573, 2.711, 9.927], [4.879, 6.381, 11.81], [0.892, 5.282, 7.082], [4.426, 1.811, 6.169], [4.299, 2.592, 7.592], [5.72, 2.302, 5.321], [8.094, 1.375, 23.247], [9.805, 5.237, 18.384], [2.842, 0.232, 23.666], [1.143, 7.707, 19.456], [4.594, 1.382, 23.246], [6.214, 6.528, 19.309], [9.637, -0.128, 18.14], [2.838, 5.485, 23.674], [1.091, 2.635, 21.668], [9.842, 7.925, 23.615], [3.178, 7.148, 16.362], [1.95, 1.645, 17.942], [4.738, 2.68, 19.554], [6.346, 0.231, 23.669], [0.806, 6.411, 17.752], [6.892, 3.083, 15.042], [6.379, 9.019, 20.059], [8.02, 2.598, 19.54], [10.048, 0.502, 16.353], [1.089, 5.16, 21.859], [4.589, 6.635, 23.244], [0.988, 2.629, 19.555], [9.842, 9.293, 22.137], [4.507, 7.66, 19.594], [8.097, 7.744, 19.562], [2.847, 3.424, 19.985], [4.714, 6.954, 15.263], [4.383, 2.247, 15.702], [9.839, 5.483, 23.677], [1.091, 1.378, 23.247], [6.343, 9.296, 22.141], [6.382, 3.867, 20.115], [6.341, 5.487, 23.673], [2.82, 9.152, 19.964], [7.896, 9.148, 17.978], [7.828, 1.348, 17.902], [8.094, -0.09, 21.849], [6.341, 2.674, 23.621], [9.842, 2.67, 23.629], [2.841, 9.299, 22.138], [2.838, 7.926, 23.61], [1.09, 7.886, 21.657], [8.092, 6.632, 23.246], [1.09, -0.087, 21.851], [9.841, 4.042, 22.154], [8.101, 2.633, 21.668], [6.338, 7.928, 23.616], [0.794, 9.262, 14.832], [4.592, 7.887, 21.658], [0.999, 9.338, 18.129], [7.704, 7.63, 16.176], [2.85, 6.651, 19.495], [8.452, 6.656, 17.822], [6.173, -0.092, 18.518], [9.876, 6.552, 19.89], [8.096, 7.882, 21.659], [4.59, 5.16, 21.861], [4.294, 0.907, 18.731], [4.595, -0.087, 21.853], [6.341, 4.048, 22.151], [2.843, 2.673, 23.621], [6.404, 1.362, 19.914], [9.896, 3.868, 20.019], [5.572, 3.412, 17.82], [1.09, 6.634, 23.243], [6.074, 6.24, 16.596], [2.907, 10.144, 17.934], [9.84, 0.227, 23.667], [9.678, 9.082, 19.928], [8.093, 5.159, 21.86], [2.838, 4.046, 22.15], [4.593, 2.635, 21.664], [6.161, 8.335, 15.101], [4.659, 8.966, 18.077], [9.033, 8.111, 12.816], [1.971, 9.462, 13.463], [1.981, 5.789, 16.424], [4.613, 5.218, 14.337], [10.966, 3.557, 17.727], [5.178, 3.319, 14.368], [3.829, 4.808, 12.652], [2.769, 4.176, 16.904], [3.542, 8.23, 13.418], [5.959, 0.456, 16.508], [8.079, 4.119, 18.132], [7.081, 9.907, 13.664], [9.876, 1.671, 11.75], [1.885, 0.839, 13.179], [9.903, 1.348, 19.466], [5.183, 0.423, 13.989], [6.619, 2.308, 16.62], [6.446, 5.105, 18.064]]}, "run_times": ["melt and quench of 2 cells with the learned potential PET-MAD, 64 runs (164 atoms): 3,142 to 5,667 s each on 4 vCPUs (AMD EPYC).", "r²SCAN relaxation in VASP, 128 runs (164 atoms): 1,102 to 7,473 s each on 16 vCPUs (AMD EPYC, Intel Xeon).", "HSE06 single point in VASP, 4 runs (164 atoms): 1,458 to 1,995 s each on 16 vCPUs (AMD EPYC, Intel Xeon)."]}